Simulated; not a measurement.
{"material": "amorphous Zr₀.₇La₀.₃O₁.₈₅ on InAlAs₂", "family": "amorphous insulators on silicon, germanium and other cubic channels", "design": {"channel": "InAlAs2", "host": "Zr", "guest": "La", "share": 0.3, "nitrogen": 0}, "what": "one cell of amorphous Zr₀.₇La₀.₃O₁.₈₅", "formula": "La10Zr24O63", "method": "Quenched from the melt with the learned potential PET-MAD, which also gave the vibrations, and relaxed with its cell in r²SCAN (our DFT code). The gap with vibrations is from one snapshot, so its difference from the gap at rest is noisy. A gap is at Γ. It passes over one filled level for every 20 anions, and up to as many empty ones that are spread over fewer than ten atoms. The optical permittivity is from r²SCAN in VASP.", "check_against_measurements": {"summary": "This method failed its check, against internal photoemission from one group on 12 channels and photoemission from seven groups on silicon. Between channels, a change in the insulator's conduction edge over the channel's valence edge was 0.68 eV off (root mean square), where 0.5 was allowed and predicting no change gives 0.70. A change of insulator was 0.69 eV off for electrons, against 0.64, and 0.87 for holes, against 0.92. Without silica, both were about twice as far off as predicting no change. Against internal photoemission, the conduction edges of insulators other than silica lay 0.5 eV too low on silicon, on average, and 0.5 eV too high on germanium. Barriers for holes were 0.7 eV too high on average, and Al₂O₃'s and HfO₂'s on silicon 0.9 to 2.3 eV too high. Nine of the alloy channels weren't compared, SiGe among them. The channel's gap, which the barrier for electrons subtracts, is unchecked, as are the density, the permittivity and the bonds.", "properties": {}}, "caveats": ["By our own rule, a cell is partly crystallised if its cations' strongest Bragg peak is over half a perfect crystal's. Glassy ones have 0.15 to 0.4 of it, and some lie between.", "The hybrid's gaps of these glasses can miss those of real films by about 2 eV either way. Silica's is 9.9 eV against a measured 8.9 (Afanas'ev and Stesmans, 2000)."], "quench_ps": 13.8, "partly_crystallised": false, "density_g_cm3": 5.699, "optical_permittivity_zz": 4.581, "gap_ev": {"r2scan": 4.104, "hse06": 5.182, "dielectric_dependent_pbe0": 5.647, "dielectric_dependent_pbe0_with_vibrations": 5.363}, "cations": {"La": {"anions_around": 7.5, "median_bond_angstrom": 2.487}, "Zr": {"anions_around": 6.292, "median_bond_angstrom": 2.133}}, "largest_force_left_ev_angstrom": 0.061, "structure_from_learned_potential": {"lattice_angstrom": [[11.005, 0.0, 0.0], [0.0, 11.005, 0.0], [0.0, 0.0, 11.005]], "sites_fractional": [["Zr", 0.6818, 0.7008, 0.9781], ["O", 0.6564, 0.298, 0.2257], ["Zr", 0.2393, 0.6362, 0.6461], ["O", 0.4111, 0.7323, 0.6514], ["O", 0.6295, 0.7594, 0.4471], ["O", 0.6547, 0.8146, 0.1318], ["La", 0.4873, 0.9631, 0.1182], ["La", 0.4122, 0.8234, 0.4472], ["Zr", 0.0019, 0.0915, 0.8589], ["Zr", 0.0987, 0.3337, 0.6335], ["Zr", 0.6358, 0.6731, 0.2706], ["Zr", 0.4774, 0.0862, 0.6077], ["Zr", 0.9623, 0.6002, 0.1424], ["O", 0.2538, 0.4417, 0.7183], ["O", 0.3155, 0.3687, 0.2817], ["O", 0.7771, 0.991, 0.3524], ["O", 0.755, 0.36, 0.7477], ["O", 0.9769, 0.9587, 0.9849], ["La", 0.8358, 0.9203, 0.1433], ["O", 0.5935, 0.5101, 0.3311], ["O", 0.4392, 0.3803, 0.9251], ["O", 0.5463, 0.7011, 0.8511], ["O", 0.1001, 0.7401, 0.1588], ["O", 0.6033, 0.5893, 0.0976], ["Zr", 0.2907, 0.7158, 0.1647], ["O", 0.6879, 0.3811, 0.9703], ["Zr", 0.9388, 0.6374, 0.557], ["O", 0.2694, 0.8925, 0.2785], ["O", 0.8725, 0.4255, 0.1093], ["Zr", 0.7285, 0.9077, 0.5228], ["O", 0.9046, 0.2382, 0.9714], ["O", 0.1546, 0.1589, 0.2735], ["O", 0.849, 0.0444, 0.557], ["O", 0.6812, 0.0756, 0.1519], ["O", 0.1942, 0.366, 0.9661], ["Zr", 0.405, 0.8151, 0.8288], ["O", 0.0771, 0.9936, 0.4802], ["O", 0.3392, 0.0886, 0.0612], ["O", 0.0909, 0.5041, 0.5308], ["O", 0.7825, 0.5991, 0.8472], ["Zr", 0.5931, 0.3145, 0.8184], ["O", 0.6321, 0.1621, 0.9329], ["O", 0.3502, 0.9752, 0.7234], ["O", 0.476, 0.2429, 0.4834], ["La", 0.1612, 0.9841, 0.1119], ["O", 0.8626, 0.725, 0.0491], ["O", 0.7377, 0.2358, 0.4581], ["La", 0.9605, 0.764, 0.8584], ["O", 0.7572, 0.8679, 0.8951], ["O", 0.5151, 0.9451, 0.9061], ["Zr", 0.3118, 0.19, 0.3594], ["O", 0.6339, 0.1646, 0.6886], ["O", 0.5674, 0.0068, 0.4582], ["O", 0.326, 0.5592, 0.0814], ["O", 0.072, 0.9358, 0.7664], ["O", 0.9726, 0.2508, 0.5209], ["O", 0.1232, 0.1439, 0.9816], ["Zr", 0.9413, 0.0944, 0.3914], ["O", 0.0058, 0.9551, 0.2703], ["O", 0.8378, 0.101, 0.7806], ["O", 0.8031, 0.5227, 0.5384], ["O", 0.3211, 0.0537, 0.5008], ["Zr", 0.8681, 0.4344, 0.9006], ["O", 0.5331, 0.4504, 0.6901], ["Zr", 0.7516, 0.2366, 0.0749], ["Zr", 0.6722, 0.0103, 0.826], ["Zr", 0.2059, 0.4852, 0.379], ["O", 0.0047, 0.5523, 0.9626], ["La", 0.0636, 0.3006, 0.1272], ["Zr", 0.1129, 0.8345, 0.3721], ["O", 0.2374, 0.31, 0.498], ["La", 0.7974, 0.4176, 0.3432], ["O", 0.061, 0.4783, 0.2628], ["La", 0.4942, 0.4208, 0.1559], ["O", 0.8186, 0.7695, 0.6225], ["La", 0.6388, 0.6296, 0.658], ["O", 0.8148, 0.6211, 0.2623], ["O", 0.3258, 0.8278, 0.0177], ["Zr", 0.8122, 0.2211, 0.6319], ["O", 0.0571, 0.6645, 0.6967], ["O", 0.6058, 0.9307, 0.6684], ["O", 0.3427, 0.5379, 0.5148], ["O", 0.2329, 0.6631, 0.3436], ["O", 0.4614, 0.1281, 0.271], ["O", 0.8894, 0.1982, 0.2402], ["Zr", 0.4019, 0.376, 0.5882], ["O", 0.4196, 0.2339, 0.7165], ["O", 0.9771, 0.7251, 0.4093], ["O", 0.98, 0.358, 0.7621], ["Zr", 0.6381, 0.1367, 0.3328], ["Zr", 0.295, 0.4939, 0.9096], ["La", 0.3076, 0.1892, 0.8932], ["O", 0.2712, 0.6685, 0.8287], ["O", 0.4552, 0.7455, 0.253], ["O", 0.2074, 0.8082, 0.5457], ["O", 0.1403, 0.1608, 0.7172], ["Zr", 0.1808, 0.9891, 0.631]]}, "structure_after_r2scan": {"lattice_angstrom": [[11.136, 0.083, 0.115], [0.083, 10.99, -0.023], [0.115, -0.023, 10.921]], "sites_fractional": [["Zr", 0.6831, 0.7032, 0.9768], ["O", 0.6562, 0.2966, 0.225], ["Zr", 0.2409, 0.6378, 0.6481], ["O", 0.4116, 0.7321, 0.6504], ["O", 0.6292, 0.7582, 0.4483], ["O", 0.6542, 0.8158, 0.1349], ["La", 0.4862, 0.9647, 0.1181], ["La", 0.4136, 0.8258, 0.4482], ["Zr", 0.0005, 0.0915, 0.8589], ["Zr", 0.0963, 0.3338, 0.6318], ["Zr", 0.6364, 0.6731, 0.2711], ["Zr", 0.4766, 0.0874, 0.6087], ["Zr", 0.9649, 0.6016, 0.1412], ["O", 0.2539, 0.4437, 0.7192], ["O", 0.3178, 0.3658, 0.2793], ["O", 0.7782, 0.9909, 0.3524], ["O", 0.7572, 0.3565, 0.75], ["O", 0.9735, 0.9599, 0.9854], ["La", 0.8358, 0.917, 0.1467], ["O", 0.5946, 0.5103, 0.3318], ["O", 0.4376, 0.3811, 0.9253], ["O", 0.5483, 0.7045, 0.8517], ["O", 0.1034, 0.7385, 0.1527], ["O", 0.6056, 0.591, 0.0968], ["Zr", 0.2923, 0.7161, 0.1655], ["O", 0.685, 0.3807, 0.9734], ["Zr", 0.9398, 0.6354, 0.5549], ["O", 0.2667, 0.8915, 0.2774], ["O", 0.8751, 0.429, 0.1073], ["Zr", 0.7286, 0.9058, 0.5212], ["O", 0.9039, 0.2387, 0.9701], ["O", 0.1513, 0.1591, 0.2801], ["O", 0.8477, 0.041, 0.557], ["O", 0.6833, 0.0741, 0.1503], ["O", 0.194, 0.3669, 0.9723], ["Zr", 0.4063, 0.8162, 0.829], ["O", 0.0779, 0.9943, 0.4831], ["O", 0.3344, 0.0912, 0.0672], ["O", 0.0868, 0.4991, 0.5269], ["O", 0.7821, 0.5985, 0.8463], ["Zr", 0.593, 0.3163, 0.8189], ["O", 0.6295, 0.1636, 0.9343], ["O", 0.3501, 0.9771, 0.7249], ["O", 0.4749, 0.2403, 0.4834], ["La", 0.1595, 0.9801, 0.1088], ["O", 0.8611, 0.7245, 0.0494], ["O", 0.7359, 0.2342, 0.4579], ["La", 0.9591, 0.7654, 0.8555], ["O", 0.7562, 0.8685, 0.8957], ["O", 0.5135, 0.9493, 0.9042], ["Zr", 0.3107, 0.1883, 0.3571], ["O", 0.6325, 0.1645, 0.69], ["O", 0.5692, 0.0052, 0.4579], ["O", 0.3297, 0.5593, 0.082], ["O", 0.0755, 0.9355, 0.7679], ["O", 0.9698, 0.2493, 0.5249], ["O", 0.121, 0.1418, 0.9805], ["Zr", 0.943, 0.0938, 0.3918], ["O", 0.0071, 0.9529, 0.2717], ["O", 0.8373, 0.0997, 0.7822], ["O", 0.8051, 0.5225, 0.5369], ["O", 0.3235, 0.0525, 0.5007], ["Zr", 0.8691, 0.4365, 0.9023], ["O", 0.5351, 0.4478, 0.6849], ["Zr", 0.7494, 0.2343, 0.0714], ["Zr", 0.6716, 0.0108, 0.8261], ["Zr", 0.2054, 0.4834, 0.3768], ["O", 0.0041, 0.557, 0.9592], ["La", 0.0601, 0.297, 0.1305], ["Zr", 0.1144, 0.8351, 0.3752], ["O", 0.2391, 0.3097, 0.4979], ["La", 0.795, 0.4164, 0.3421], ["O", 0.0636, 0.4784, 0.2592], ["La", 0.4971, 0.4229, 0.1528], ["O", 0.8179, 0.7675, 0.6216], ["La", 0.6407, 0.628, 0.655], ["O", 0.8143, 0.6221, 0.263], ["O", 0.3277, 0.8295, 0.0172], ["Zr", 0.8078, 0.2171, 0.6309], ["O", 0.0592, 0.6677, 0.691], ["O", 0.6077, 0.9316, 0.6687], ["O", 0.3391, 0.5374, 0.5128], ["O", 0.2306, 0.6615, 0.3416], ["O", 0.4639, 0.1249, 0.2721], ["O", 0.8895, 0.1982, 0.2424], ["Zr", 0.4008, 0.3767, 0.5886], ["O", 0.4189, 0.2346, 0.7175], ["O", 0.9802, 0.7245, 0.4078], ["O", 0.9847, 0.3702, 0.7656], ["Zr", 0.6386, 0.1358, 0.333], ["Zr", 0.2923, 0.4941, 0.9117], ["La", 0.3051, 0.19, 0.8958], ["O", 0.2724, 0.6694, 0.8299], ["O", 0.4548, 0.7447, 0.2534], ["O", 0.2108, 0.8097, 0.5457], ["O", 0.1368, 0.1614, 0.7169], ["Zr", 0.1832, 0.9903, 0.6311]]}, "run_times": ["r²SCAN and HSE06 on the channel's crystal in our DFT code (8 atoms): 322 s on 16 vCPUs (Intel Xeon).", "melt, quench and vibrations of the glass with PET-MAD, 6 runs (97 atoms): 1,274 to 2,112 s each on 4 vCPUs (AMD EPYC, Intel Xeon).", "r²SCAN relaxation of the glass in our DFT code, 6 runs (97 atoms): 145 to 419 s each on 16 vCPUs (AMD EPYC).", "levels of the glass in our DFT code, once with HSE06 and twice with dielectric-dependent PBE0, 6 runs (97 atoms): 240 to 477 s each on 16 vCPUs (AMD EPYC, Intel Xeon).", "melt and quench of the insulator on the channel with PET-MAD, 10 runs (234 atoms): 536 to 1,420 s each on 16 vCPUs (AMD EPYC, Intel Xeon).", "r²SCAN relaxation of the stack in our DFT code, 10 runs (234 atoms): 281 to 722 s each on 16 vCPUs (AMD EPYC, Intel Xeon)."]}